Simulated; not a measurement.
{"formula": "Cs3Sn2I4Cl3", "space_group": "Imm2", "property": "Mössbauer parameters", "of": {"nucleus": "119Sn"}, "method": {"name": "r²SCAN+rVV10", "program": "dft", "known_error": "In our tests its isomer shifts missed 27 measured ones by 0.12 mm/s on average, and its splittings were typically a quarter off, and too large for tin(II)."}, "notes": ["The parameters are for atoms at rest. Velocities are for the γ ray of 23.87 keV. The splitting has the sign of eQVzz, for the excited level's tabulated quadrupole moment Q of −132 mb (Stone, IAEA, INDC(NDS)-0833, 2021).", "The isomer shift is against CaSnO₃ or SnO₂, from the density at the nucleus by a straight line that is fitted to the measured shifts of 27 sites. How well it ranks similar crystals hasn't been tested.", "Spin–orbit coupling is left out, which can move the gradients at and beside Sn and I. In our tests it moved some heavy elements' by next to nothing, and Bi's in Bi₂Se₃ by over half.", "Where the asymmetry is near 1, the signs and Vzz's axis say little.", "The remaining notes are on the crystal's structure and ground state.", "With spin–orbit coupling a gap in r²SCAN+rVV10 is usually too narrow, so it needn't be nearer the real one than the gap without."], "caution": "The crystal's structure or ground state is in some doubt; see the notes after the results.", "values": {"sites": {"Sn": {"isomer_shift_mm_per_s": 4.03, "quadrupole_splitting_mm_per_s": 0.38, "Vzz_1e21_V_per_m2": -4.14, "asymmetry": 0.87, "Vzz_axis": "along c (towards a neighbouring I)"}}}, "structure": {"cell": {"a": 5.552, "b": 30.198, "c": 6.16}, "sites": [["Cs", "2a", 0, 0, 0], ["Cs", "4d", 0, 0.1771, 0.122], ["Sn", "4d", 0, 0.4064, 0.1253], ["I", "4d", 0, 0.3027, 0.1228], ["I", "4d", 0, 0.4125, 0.6287], ["Cl", "2b", 0, 0.5, 0.1338], ["Cl", "4d", 0, 0.0948, 0.6373]], "relaxed_in": "r²SCAN+rVV10", "starting_structure": "a calculated one from the Alexandria database"}, "ground_state": {"method": "r²SCAN+rVV10", "program": "dft", "energy_above_hull_meV_per_atom": 35, "magnetic_order": "none"}, "notes_on_the_results": {"notes": ["By Löwdin's projections, Sn's valence shell holds 1.91 s and 1.56 p electrons, of which the p orbital along the axis of Vzz holds 0.57 electrons, and the two across it 0.50 each on average. These counts move charge from anions to cations, so they compare only between sites with like neighbours, and to about 0.03 electron. In our tests an imbalance of under 0.2 electron followed the gradient poorly. In a few test crystals an s electron was worth about +3.6 mm/s of shift, and a p electron −0.4.", "The remaining notes are on the crystal's structure and ground state.", "At its size, the gap in r²SCAN+rVV10 is typically 20 to 40% too narrow, by our tests, and can be under half the real one."]}, "run_times": {"this_property": ["r²SCAN+rVV10 single point with electric field gradients (12 atoms, 80 k-points): 51 s on 4 vCPUs (Intel Xeon).", "r²SCAN+rVV10 single point (12 atoms, 80 k-points): 97 s on 4 vCPUs (Intel Xeon).", "Together these used 9.9 vCPU-minutes."]}}